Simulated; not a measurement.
{"formula": "ScNbCo", "space_group": "C2/m", "property": "magnetic ground state among collinear orders", "method": {"name": "r²SCAN", "program": "dft", "known_error": "On metals of V to Ni other than oxides and halides in our tests, it told rightly whether a magnet has a net moment or is an antiferromagnet in 82 of 96, made strong magnets' net moments 14% too large on average, and gave moments to 13 of 22 that have no magnetic order. Its competing phases and elements may have used any of our builds. Put on one zero, their energies agreed within 0.13 meV per atom in nine of ten, but about one magnetic run in fifty ended in another state."}, "notes": ["r²SCAN puts the magnetic metals Cr, Fe and Co too low in energy beside many of their compounds, so one that has been made can seem unstable, most of all where that element is among its competing phases."], "values": {"magnetic_order": "none", "kind_of_order_is_decided_in_this_method": true, "net_moment_μB_per_formula_unit": 0.0}, "structure": {"cell": {"a": 10.224, "b": 4.107, "c": 9.869, "beta": 96.74}, "sites": [["Sc", "4i", 0.0817, 0, 0.15], ["Sc", "4i", 0.4134, 0, 0.3341], ["Nb", "4i", 0.1411, 0, 0.4567], ["Nb", "4i", 0.2173, 0, 0.8816], ["Co", "4i", 0.3037, 0, 0.654], ["Co", "4i", 0.3984, 0, 0.0545]], "relaxed_in": "r²SCAN", "starting_structure": "a calculated one from the Alexandria database"}, "ground_state": {"method": "r²SCAN", "program": "dft", "energy_above_hull_meV_per_atom": 110}, "notes_on_the_results": {"notes": ["No lower state came from starting with parallel or opposed spins."]}}